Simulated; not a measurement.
{"formula": "Na2PdO2", "space_group": "Immm", "property": "point defect", "of": {"defect": "O vacancy"}, "method": {"name": "HSE06 supercell at one k-point, with the atoms held where r²SCAN left them after a search in PBEsol, and corrected for its size", "program": "VASP 6.6.1, with our DFT code for the band gap and the permittivities, and pydefect 0.10.1 for the correction", "known_error": "Seven anion vacancies' levels were 0.5 eV from measured ones on average."}, "notes": ["Charges from +2 to −2 were calculated, in a supercell of 60 atoms whose images lie 9.5 Å apart. There, at one mean-value k-point, away from Γ, VASP relaxed nine defect structures with PBEsol, and then, with r²SCAN, the best at each charge that the defect held. A relaxation stops, often at its first step in the second functional, once it is predicted to gain under 4 meV more in the first or 8 meV in the second, and that gain is counted. One that runs out of steps may have up to 50 meV left. The size correction (after Kumagai and Oba) uses a static permittivity of 5.4 to 10.6 by axis.", "In such a compound of Pd, HSE06's gap may be too wide as well as too narrow, and the levels' depths err with it.", "The remaining notes are on the crystal's structure and ground state.", "In our tests on compounds of Rh, Ir, Pd, Pt or Au with oxygen or a halogen, the gap in r²SCAN was typically 30 to 50% narrower than HSE06's, which may itself be too wide."], "structure": {"cell": {"a": 3.071, "b": 4.549, "c": 9.63}, "sites": [["Na", "4i", 0, 0, 0.3201], ["Pd", "2a", 0, 0, 0], ["O", "4j", 0.5, 0, 0.14]], "relaxed_in": "r²SCAN", "starting_structure": "a calculated one, made by putting other elements into a structure from the Materials Project or the Crystallography Open Database and relaxing it with the learned potential PET-OMat"}, "values": {"host_band_gap_eV": 3.11, "stable_charges": [0, -1], "transition_levels": [{"charges": "0/-1", "above_valence_band_eV": 2.36, "below_conduction_band_eV": 0.75}]}, "ground_state": {"method": "r²SCAN", "program": "our DFT code", "energy_above_hull_meV_per_atom": 0, "magnetic_order": "none"}, "notes_on_the_results": {"notes": ["VASP then ran HSE06 on three of the defect's structures and on the perfect cell, with the atoms held. Those are the states that were stable in r²SCAN or might become so, and the hybrid hasn't tested any other charge. The valence-band top is the perfect cell's highest level, moved by r²SCAN's step from its k-point to the true top, and the gap of 3.1 eV is HSE06's by our DFT code.", "As the Fermi level rises through the gap, the defect's charge goes from 0 to −1. (0/−1) lies 2.36 eV above the valence-band top and 0.75 eV below the conduction-band bottom. No positive state was found to be stable in the gap.", "Counting from the valence-band top, the study from r²SCAN's energies, in the same gap, has (0/−1) at 2.34 eV.", "At a charge of 0, its 2 nearest Pd (at first 2.04 Å away) move about 0.1 Å inwards, and its 4 nearest Na (at first 2.31 Å away) move about 0.1 Å outwards. At a charge of −1, with one unpaired electron and 75% of the atoms' spin on two Pd, its 2 nearest Pd (at first 2.04 Å away) move about 0.15 Å inwards, and its 4 nearest Na (at first 2.31 Å away) move about 0.05 Å outwards."]}, "run_times": {"this_property": ["Our DFT code, r²SCAN single point (5 atoms, 135 k-points): 7 s on 4 vCPUs (Intel Xeon).", "Our DFT code, HSE06 single point with band energies (5 atoms, 135 k-points, bands at 7 k-points): 34 s on 16 vCPUs (Intel Xeon).", "Our DFT code, r²SCAN single point with band energies (5 atoms, 384 k-points, bands at 4 k-points): 8 s on 4 vCPUs (Intel Xeon).", "Our DFT code, r²SCAN DFPT Γ-point phonons, permittivity and Born charges with their ground state (5 atoms, 240 k-points, further k-points of its own for the field's response): 12 s on 16 vCPUs (Intel Xeon).", "pydefect, finite-size charge corrections, 11 runs: 2 to 3 s each on 4 vCPUs (AMD EPYC), summing to 25 s.", "Its runs, timed or not, include those on the perfect crystal, and the semilocal search for the defect's structures."]}}